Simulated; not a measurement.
{"formula": "La8CoRhPd2", "space_group": "P2/m", "property": "magnetic ground state among collinear orders", "method": {"name": "r²SCAN", "program": "dft", "known_error": "On metals of V to Ni other than oxides and halides in our tests, it told rightly whether a magnet has a net moment or is an antiferromagnet in 82 of 96, made strong magnets' net moments 14% too large on average, and gave moments to 13 of 22 that have no magnetic order. Its competing phases and elements may have used any of our builds. Put on one zero, their energies agreed within 0.13 meV per atom in nine of ten, but about one magnetic run in fifty ended in another state."}, "notes": ["r²SCAN puts the magnetic metals Cr, Fe and Co too low in energy beside many of their compounds, so one that has been made can seem unstable, most of all where that element is among its competing phases."], "structure": {"cell": {"a": 6.119, "b": 8.833, "c": 7.024, "beta": 95.21}, "sites": [["La", "2m", 0.3962, 0, 0.2385], ["La", "2n", 0.4065, 0.5, 0.2406], ["La", "4o", 0.1045, 0.2403, 0.7721], ["Co", "1a", 0, 0, 0], ["Rh", "1b", 0, 0.5, 0], ["Pd", "2l", 0.5, 0.2505, 0.5]], "relaxed_in": "r²SCAN", "starting_structure": "a calculated one from the Alexandria database"}, "values": {"magnetic_order": "none", "kind_of_order_is_decided_in_this_method": true, "net_moment_μB_per_formula_unit": 0.0}, "ground_state": {"method": "r²SCAN", "program": "dft", "energy_above_hull_meV_per_atom": 88}, "notes_on_the_results": {"notes": ["No lower state came from starting with parallel spins."]}}